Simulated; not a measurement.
{"formula": "Sn3GeO8", "space_group": "Immm", "property": "band gap under pressure", "method": {"name": "r²SCAN, from cells of slightly less and more volume with the shape and atoms relaxed, at 0 K", "program": "dft", "known_error": "In our tests of r²SCAN on nine mostly stiff crystals without moments, the gap's dE/d ln V was on average 1.0 eV from the measured one and its dE/dP 7 meV per GPa, though a soft crystal's error per GPa can be many times that."}, "notes": ["The slopes leave out spin–orbit coupling, which can change them.", "The remaining notes are on the crystal's structure and ground state.", "The gap of an oxide of Zn, Cd, In or tetravalent Sn in r²SCAN is often half the real one."], "structure": {"cell": {"a": 6.239, "b": 6.609, "c": 6.627}, "sites": [["Sn", "2a", 0, 0, 0], ["Sn", "4f", 0.2494, 0.5, 0], ["Ge", "2b", 0, 0.5, 0.5], ["O", "4g", 0, 0.3028, 0], ["O", "4h", 0, 0.2028, 0.5], ["O", "8m", 0.2675, 0, 0.1874]], "relaxed_in": "r²SCAN", "starting_structure": "an ordered model of a disordered alloy, made by putting other elements into a structure from the Materials Project or the Crystallography Open Database and relaxing it with the learned potential PET-OMat"}, "values": {"gap_slope_with_pressure_meV_per_GPa": 50.5, "gap_slope_with_log_volume_eV": -10.5, "least_direct_gap_slope_with_log_volume_eV": -10.5, "hydrostatic_bulk_modulus_GPa": 208}, "ground_state": {"method": "r²SCAN", "program": "dft", "energy_above_hull_meV_per_atom": 35, "band_gap_eV": 1.77, "band_gap_with_spin_orbit_eV": 1.78, "magnetic_order": "none"}, "notes_on_the_results": {"notes": ["With 2% less and more volume (steps of 0.02 in ln V), and the shape and atoms relaxed, the pressure changes by +4.40 and −3.94 GPa, which is a bulk modulus of 208 GPa. Each 1% of volume changes a by 0.17%, b by 0.41% and c by 0.42%.", "The r²SCAN gap changes by +216 meV when squeezed and by −205 meV when stretched, so dE/d ln V is −10.52 eV and dE/dP is 50.5 meV per GPa.", "The gap stays direct, so the least direct gap has nearly the same slope."]}, "run_times": {"this_property": ["r²SCAN relaxation in a fixed cell, 6 runs (12 atoms, 256 k-points): from 6 s to 11 s (both of those: 4 steps) on 16 vCPUs (AMD EPYC), summing to 52 s.", "r²SCAN single point with band energies, 3 runs (12 atoms, 4×4×4 k-mesh): from 9 s (bands at 54 k-points) to 11 s (bands at 55 k-points) on 4 vCPUs (AMD EPYC), summing to 30 s.", "Together these used 16 vCPU-minutes."]}}